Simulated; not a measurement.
{"formula": "Ta3Nb4Mo", "space_group": "P4/mmm", "property": "relaxed structure and formation energy", "method": {"name": "r²SCAN", "program": "dft", "known_error": "On alloys and other crystals with few anions or none in our tests, it missed measured formation enthalpies by 0.05 eV per atom and volumes by 1.5% on average. Its competing phases and elements may have used any of our builds. Put on one zero, their energies agreed within 0.13 meV per atom in nine of ten, but about one magnetic run in fifty ended in another state."}, "notes": ["A learned potential took the relaxation's first steps, and DFT finished it. No distortion of lower symmetry was looked for, except any that an order of spins or orbitals brings, so the crystal may be unstable against one.", "The values with spin–orbit coupling rest on a further run, with no atom moved. All the others leave it out.", "The hull is built from a list of measured and predicted phases of these elements, in the same method. Most of those were relaxed by a learned potential and then loosely by DFT, which in a few left the potential's cell as it was.", "In our tests the cohesive energies of 22 transition metals missed by 0.4 eV per atom on average, and a compound carries its elements' errors in proportion.", "The states at the Fermi level are averaged over about 0.1 eV.", "A label such as Ta1 counts that element's sites, in the structure's order.", "The formation energy is relative to bcc Ta, bcc Nb and bcc Mo.", "Our list of phases has no other structure of this formula, so none was compared."], "structure": {"cell": {"a": 3.274, "c": 13.206}, "sites": [["Ta", "1a", 0, 0, 0], ["Ta", "2g", 0, 0, 0.2517], ["Nb", "2h", 0.5, 0.5, 0.1266], ["Nb", "2h", 0.5, 0.5, 0.3811], ["Mo", "1b", 0, 0, 0.5]], "relaxed_in": "r²SCAN", "before_relaxation": {"source": "a calculated one from the Alexandria database", "space_group": "P4/mmm", "cell": {"a": 3.281, "c": 13.285}, "sites": [["Ta", "1a", 0, 0, 0], ["Ta", "2g", 0, 0, 0.2519], ["Nb", "2h", 0.5, 0.5, 0.127], ["Nb", "2h", 0.5, 0.5, 0.3807], ["Mo", "1b", 0, 0, 0.5]]}}, "values": {"formation_energy_eV_per_atom": -0.03, "energy_above_hull_meV_per_atom": 33, "cohesive_energy_eV_per_atom": 6.93, "band_gap_eV": 0.0, "states_at_fermi_level_per_eV_per_atom": 1.19, "unenhanced_sommerfeld_coefficient_mJ_per_K2_per_mol_of_atoms": 2.79, "density_g_per_cm3": 11.85, "volume_Å3_per_atom": 17.7, "magnetic_order": "none", "formation_energy_with_spin_orbit_eV_per_atom": -0.032, "band_gap_with_spin_orbit_eV": 0.0, "states_at_fermi_level_with_spin_orbit_per_eV_per_atom": 1.21, "dimensions_of_bonding": 3, "is_polar": false, "nearest_neighbours_Å": {"Nb–Mo": 2.8, "Ta–Nb": 2.84}, "neighbours": {"Ta1": "8 Nb at 2.86 Å and 6 Ta (4 at 3.27 and 2 at 3.32 Å)", "Ta2": "8 Nb (4 at 2.84 and 4 at 2.88 Å), 5 Ta (4 at 3.27 and 1 at 3.32 Å) and 1 Mo at 3.28 Å", "Nb1": "8 Ta (4 at 2.84 and 4 at 2.86 Å) and 6 Nb (4 at 3.27, 1 at 3.34 and 1 at 3.36 Å)", "Nb2": "4 Mo at 2.80 Å, 4 Ta at 2.88 Å and 6 Nb (1 at 3.14, 4 at 3.27 and 1 at 3.36 Å)", "Mo": "8 Nb at 2.80 Å, 4 Mo at 3.27 Å and 2 Ta at 3.28 Å"}, "lowest_mixture_of_other_formulas": [{"formula": "Ta5Mo2", "space_group": "C2/m", "share_of_atoms": 0.438, "formation_energy_eV_per_atom": -0.141, "structure_is_from": "Alexandria"}, {"formula": "TaNb15", "space_group": "Cmmm", "share_of_atoms": 0.344, "formation_energy_eV_per_atom": -0.001, "structure_is_by_analogy": true}, {"formula": "Ta3Nb13", "space_group": "Amm2", "share_of_atoms": 0.219, "formation_energy_eV_per_atom": -0.003, "structure_is_from": "Alexandria"}], "energy_above_that_mixture_meV_per_atom": 33}, "notes_on_the_results": {"notes": ["The relaxed crystal is itself among the listed phases, one from Alexandria.", "No lower state came from starting with parallel or opposed spins."]}, "run_times": {"relaxation_and_ground_state": ["The learned potential PET-MAD, first guess at the structure, which DFT may not use (8 atoms): 12 s on 4 vCPUs (Intel Xeon).", "r²SCAN single point, 18 runs: from 11 s (8 atoms, 256 k-points, light settings) to 26 s (16 atoms, 128 k-points, spin-polarised, light settings) on 4 vCPUs (AMD EPYC), summing to 5.0 min.", "r²SCAN single point, 2 runs (16 atoms, 128 k-points, spin-polarised, light settings): 10 to 13 s each on 16 vCPUs (AMD EPYC).", "r²SCAN relaxation (8 atoms, 256 k-points, 5 steps): 14 s on 4 vCPUs (AMD EPYC).", "r²SCAN single point with band energies (8 atoms, 288 k-points, bands at 169 k-points): 18 s on 4 vCPUs (AMD EPYC).", "r²SCAN single point with density of states (8 atoms, 243 k-points, 1,944-point k-mesh for the density of states): 12 s on 4 vCPUs (AMD EPYC).", "r²SCAN+SOC single point with density of states (8 atoms, 243 k-points, 1,944-point k-mesh for the density of states): 50 s on 16 vCPUs (Intel Xeon).", "Together these used 43 vCPU-minutes."]}}